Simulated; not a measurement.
{"formula": "CaMg6MnO8", "space_group": "P4/mmm", "property": "relaxed structure and formation energy", "method": {"name": "r²SCAN+U (U = 1.7 eV on Mn)", "program": "dft", "known_error": "On oxides and halides with a U in our tests, it missed measured formation enthalpies by 0.03 eV per atom and volumes by 1% on average. Its competing phases and elements may have used any of our builds. Put on one zero, their energies agreed within 0.13 meV per atom in nine of ten, but about one magnetic run in fifty ended in another state."}, "notes": ["A learned potential took the relaxation's first steps, and DFT finished it. No distortion of lower symmetry was looked for, except any that an order of spins or orbitals brings, so the crystal may be unstable against one.", "The hull is built from a list of measured and predicted phases of these elements, in the same method. Most of those were relaxed by a learned potential and then loosely by DFT, which in a few left the potential's cell as it was.", "The energies of the metals with a U, and of O₂, F₂ and Cl₂, each have a shift that is fitted to measured formation enthalpies.", "A label such as Mg1 counts that element's sites, in the structure's order.", "The formation energy is relative to fcc Ca, hcp Mg, Mn's fitted energy and O₂'s fitted energy.", "The relaxed crystal is itself among the listed phases, one from the Materials Project.", "In our tests on oxides of divalent Mn or Ni, the gap in r²SCAN with a U was mostly too narrow, by up to 1.8 eV.", "r²SCAN+U can choose the wrong magnetic order, or give one to a crystal that really has none."], "values": {"formation_energy_eV_per_atom": -2.849, "energy_above_hull_meV_per_atom": 94, "band_gap_eV": 2.29, "density_g_per_cm3": 3.74, "volume_Å3_per_atom": 10.24, "magnetic_order": "antiferromagnetic", "kind_of_order_is_decided_in_this_method": true, "net_moment_μB_per_formula_unit": 0.0, "dimensions_of_bonding": 3, "is_polar": false, "nearest_neighbours_Å": {"Mn–O": 2.09, "Mg–O": 2.12, "Ca–O": 2.18}, "neighbours": {"Ca": "6 O (4 at 2.18 and 2 at 2.23 Å) [CaO₆ octahedron]", "Mg1, Mg2 and Mg3": "6 O at 2.12 to 2.20 Å [MgO₆ octahedron]", "Mn": "6 O (2 at 2.09 and 4 at 2.18 Å) [MnO₆ octahedron]", "O1": "4 Mg (2 at 2.12 and 2 at 2.18 Å) and 2 Mn at 2.18 Å", "O2": "2 Ca at 2.18 Å and 4 Mg (2 at 2.18 and 2 at 2.20 Å)", "O3": "1 Mn at 2.09 Å, 4 Mg at 2.18 Å and 1 Ca at 2.23 Å", "O4": "6 Mg (1 at 2.15, 1 at 2.17 and 4 at 2.18 Å)"}, "shortest_distances_of_other_pairs_Å": {"Mg–Mg": 3.04, "Mg–Mn": 3.04, "Ca–Mg": 3.08}, "lowest_mixture_of_other_formulas": [{"formula": "MgO", "space_group": "Fm-3m", "share_of_atoms": 0.75, "formation_energy_eV_per_atom": -3.047, "structure_is_from": "the Materials Project"}, {"formula": "CaO", "space_group": "Fm-3m", "share_of_atoms": 0.125, "formation_energy_eV_per_atom": -3.293, "structure_is_from": "the Materials Project"}, {"formula": "MnO", "space_group": "Fm-3m", "share_of_atoms": 0.125, "formation_energy_eV_per_atom": -1.97, "structure_is_from": "the Materials Project"}], "energy_above_that_mixture_meV_per_atom": 94}, "structure": {"cell": {"a": 4.354, "c": 8.642}, "sites": [["Ca", "1a", 0, 0, 0], ["Mg", "1c", 0.5, 0.5, 0], ["Mg", "1d", 0.5, 0.5, 0.5], ["Mg", "4i", 0, 0.5, 0.2548], ["Mn", "1b", 0, 0, 0.5], ["O", "2e", 0, 0.5, 0.5], ["O", "2f", 0, 0.5, 0], ["O", "2g", 0, 0, 0.2577], ["O", "2h", 0.5, 0.5, 0.2512]], "relaxed_in": "r²SCAN+U (U = 1.7 eV on Mn)", "before_relaxation": {"source": "a calculated one from the Materials Project", "space_group": "P4/mmm", "cell": {"a": 4.407, "c": 8.736}, "sites": [["Ca", "1a", 0, 0, 0], ["Mg", "1c", 0.5, 0.5, 0], ["Mg", "1d", 0.5, 0.5, 0.5], ["Mg", "4i", 0, 0.5, 0.255], ["Mn", "1b", 0, 0, 0.5], ["O", "2e", 0, 0.5, 0.5], ["O", "2f", 0, 0.5, 0], ["O", "2g", 0, 0, 0.2579], ["O", "2h", 0.5, 0.5, 0.251]]}}, "notes_on_the_results": {"notes": ["Through its 6 O, Ca shares edges with 12 Mg, and corners with 4 Ca (Ca–O–Ca 180°) and 2 Mn. Through its 6 O, Mg1 shares edges with 4 Ca and 8 Mg, and corners with 6 Mg (Mg–O–Mg 180°). Through its 6 O, Mg2 shares edges with 8 Mg and 4 Mn, and corners with 6 Mg (Mg–O–Mg 180°). Through its 6 O, Mg3 shares edges with 2 Ca, 8 Mg and 2 Mn, and corners with 6 Mg (Mg–O–Mg 178 to 180°). Through its 6 O, Mn shares edges with 12 Mg, and corners with 2 Ca and 4 Mn (Mn–O–Mn 180°).", "Another structure of this formula, one from the Materials Project in space group P4/mmm too but with its atoms arranged differently, lies 19 meV per atom below the crystal. That structure has a formation energy of −2.868 eV per atom and 10.2 Å³ per atom, and is listed with 16 atoms in its primitive cell. On its own mesh of k-points, that structure's gap is 3.2 eV in r²SCAN+U (a full calculation may find another magnetic order, and a gap that differs by about 1 eV).", "Occupations of the d shells' natural orbitals, out of 1 for each spin, with U = 1.7 eV on Mn: Mn, majority 1.00 × 3, 0.99 × 2 and minority 0.12, 0.11, 0.04 × 3.", "Whether the band gap is direct is left open, since the calculated cell, of 32 atoms, is nearly 16 copies of a smaller one, whose bands it folds together."]}, "run_times": {"relaxation_and_ground_state": ["The learned potential PET-OMat, first guess at the structure, which DFT may not use (16 atoms): 16 s on 4 vCPUs (AMD EPYC).", "r²SCAN+U single point, 9 runs (spin-polarised): from 9 s (16 atoms, 75 k-points, light settings) to 28 s (32 atoms, 32 k-points, light settings) on 4 vCPUs (Intel Xeon), summing to 3.0 min.", "r²SCAN+U single point (32 atoms, 108 k-points, spin-polarised): 12 s on 16 vCPUs (AMD EPYC).", "r²SCAN+U relaxation (16 atoms, 64 k-points, spin-polarised, 5 steps): 8 s on 16 vCPUs (AMD EPYC).", "r²SCAN+U single point with band energies, 2 runs (32 atoms, 108 k-points, spin-polarised): 16 s (bands at 21 k-points) and 20 s (bands at 42 k-points) on 16 vCPUs (AMD EPYC).", "Together these used 28 vCPU-minutes."]}}